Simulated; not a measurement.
{"material": "amorphous SiO₂/largely crystalline HfO₂ with an oxide layer of 50% B and 50% La", "family": "dipole layers between amorphous silica and largely crystalline hafnia", "design": {"dopant": "B", "codopant": "La", "share": 50}, "added_cations_1e14_per_cm2": {"B": 3.63, "La": 3.63}, "method": "Learned potentials made this structure. NEP89 quenched the two films, and PET-MAD relaxed them, and then, with every mass set to 25 u, melted the middle of the stack at 5000 K, held it at 3200 K for 4.5 ps, cooled it to 1400 K in 9 ps and then to 100 K, and relaxed it. r²SCAN at 500 eV (PAW, Γ point, dipole correction) then relaxed it for up to 12 steps, towards 0.12 eV/Å. Atoms tagged 0 stayed where the potentials put them, and those tagged 2 moved as one body. The undoped stacks' and crystalline oxides' values were calculated beforehand in the DFT code, with the same PAW files. A threshold shift is the vacuum step of a blank, which is the same stack with a layer of HfO₂, less this stack's.", "check_against_measurements": "This method missed its check: for six elements, differences between mean shifts were 0.32 V off, where 0.25 was allowed and predicting no change gives 0.44. That supports a large change's direction, and not its size. The other quantities are unchecked.", "limits": "There is no silicon channel, gate metal or fixed charge, and the layer was put at the interface by hand. The potentials have no explicit long-range electrostatics. PET-MAD's energies favour large dipoles more than r²SCAN's do, so it probably exaggerates differences between layers. The slab's free faces can set its gap. The melt's height is fixed by an assumed volume for each oxide, which the added thickness mostly repeats.", "note": "This is one small glass. Its step scatters from glass to glass by 0.6 to 1.2 V, depending on the layer, so only the mean of many is a prediction. A state's shares are as the DFT code divides it among the atoms, and another division would give other shares.", "zero_of_the_shifts": "The blank only adds HfO₂ to HfO₂, which should shift nothing, yet its vacuum step lies 0.26 ± 0.05 V from that of the stack with no layer, for an unknown cause. So the zero of these shifts is unsure by about that much, and those from the blank were mostly more negative than the measured ones.", "threshold_shift_of_all_cells_V": {"mean": -0.439, "standard_error": 0.071, "cells": 127, "mean_from_the_stack_with_no_layer": -0.179}, "r2SCAN": {"vacuum_step_hafnia_less_silica_eV": -0.378, "slab_gap_eV": 4.019, "highest_filled_state_shares": {"Si": 0.0, "O": 0.96, "Hf": 0.04, "La": 0.0, "B": 0.0}, "lowest_empty_state_shares": {"Si": 0.04, "O": 0.28, "Hf": 0.07, "La": 0.6, "B": 0.01}, "threshold_shift_V": -1.227, "largest_force_left_eV_per_angstrom": 0.101, "dopants": {"B": {"effective_coordination_number": 2.95, "oxygen_bond_angstrom": 1.377, "share_of_its_oxygens_on_Si": 0.33, "share_of_its_oxygens_on_Hf": 0.58}, "La": {"effective_coordination_number": 5.44, "oxygen_bond_angstrom": 2.424, "share_of_its_oxygens_on_Si": 0.47, "share_of_its_oxygens_on_Hf": 0.58}}, "Si_O_Si_bridges": 39, "oxygens_on_one_Si": 17, "O_O_bonds": 0}, "structure_from_the_learned_potentials": {"cell_angstrom": [10.5, 10.5, 29.0], "elements": "Si Si O O Si O O Si O Si Si Si O O O O Si Si O O O O Si O O O O O Si O Si O O O O O Si O Si O Si O O O O O O O O O Si O Si Si Si Si O Si O O O O O Si Si O O O O O O Si O Hf O Hf O O O O O O O O O Hf O Hf Hf O O O O O O Hf Hf O Hf Hf O O O O O O Hf Hf O Hf Hf Hf O O Hf O Hf O O Hf O Hf O O Hf Hf O Hf O O O O O O Hf O O O O Hf O Hf O O La O O O O La O O O La O La B O O O B O B B", "tags": "01100001000110100010110101011010010101101011100000010111000111101101010122212111112121121221121211112112222111212221222222221211222111221122111111111111111111111111", "positions_angstrom": [[4.136, 7.156, 6.249], [6.63, 7.058, 12.597], [8.798, 4.995, 10.68], [8.192, 3.64, 8.567], [0.783, 10.255, 5.901], [3.46, 0.611, 8.933], [5.888, 6.121, 8.468], [5.698, 4.069, 12.53], [10.328, 5.417, 7.846], [1.398, 2.364, 6.395], [1.23, 7.497, 5.82], [7.991, 2.246, 12.511], [7.406, 7.181, 11.148], [1.045, 3.868, 5.971], [2.809, 4.283, 10.716], [9.166, 0.664, 8.766], [3.33, 0.616, 7.326], [4.938, 7.411, 8.864], [4.534, 3.435, 13.433], [4.761, 0.127, 6.786], [1.38, 2.425, 13.156], [7.786, 6.915, 13.756], [5.347, 4.935, 7.446], [2.7, 0.544, 11.732], [4.253, 4.158, 8.355], [5.754, 5.67, 12.563], [7.31, 9.97, 7.002], [1.432, 6.633, 9.74], [8.885, 6.633, 10.767], [4.71, 5.647, 6.13], [8.771, 3.523, 10.052], [0.608, 2.029, 7.776], [0.932, 1.259, 5.266], [0.973, 0.466, 9.876], [3.703, 7.352, 7.808], [4.178, 6.911, 10.211], [5.804, 9.42, 7.07], [3.177, 0.686, 14.277], [9.881, 6.247, 17.068], [8.168, 1.87, 6.621], [10.498, 1.492, 9.151], [9.794, 10.191, 6.497], [1.972, 9.352, 17.92], [5.61, 8.245, 12.862], [2.64, 8.956, 10.174], [0.265, 6.257, 5.377], [1.03, 7.616, 7.45], [5.348, 8.243, 6.002], [2.071, 10.156, 6.919], [5.714, 8.797, 8.574], [7.937, 3.423, 6.994], [10.236, 2.81, 10.049], [8.584, 0.428, 7.244], [2.493, 0.052, 10.182], [4.156, 4.204, 9.977], [2.604, 7.384, 10.57], [6.418, 3.913, 6.817], [10.377, 4.962, 6.284], [2.784, 7.264, 5.392], [5.429, 3.806, 10.861], [7.103, 3.482, 13.074], [2.518, 7.128, 12.137], [10.048, 2.163, 18.251], [0.256, 6.779, 8.615], [1.982, 0.873, 13.204], [9.959, 6.998, 11.89], [2.973, 2.084, 6.696], [9.402, 7.276, 9.347], [0.846, 8.879, 5.05], [7.9, 2.441, 10.911], [8.918, 4.305, 6.039], [7.672, 0.425, 14.684], [3.52, 0.389, 23.886], [10.14, 7.386, 22.422], [6.006, 2.137, 22.122], [8.718, 5.671, 19.829], [6.004, 5.636, 22.13], [0.963, 6.301, 17.204], [9.33, 0.331, 14.841], [9.48, 3.87, 20.358], [6.916, 6.072, 19.289], [9.606, 7.422, 20.198], [0.755, 9.135, 22.13], [6.885, 9.044, 18.553], [0.752, 5.637, 22.136], [10.12, 6.522, 13.797], [2.264, 0.583, 19.765], [2.227, 2.138, 23.514], [3.07, 8.978, 19.895], [8.768, 3.886, 23.891], [8.729, 2.142, 21.927], [4.25, 9.03, 18.105], [4.602, 1.748, 18.015], [3.482, 2.144, 21.93], [9.74, 9.938, 17.983], [10.14, 3.887, 22.419], [8.812, 1.995, 19.83], [3.955, 6.028, 17.967], [0.813, 0.596, 18.329], [6.118, 0.485, 18.802], [6.005, 9.136, 22.127], [3.878, 6.138, 14.632], [2.268, 3.822, 19.382], [3.48, 9.135, 21.934], [3.518, 3.886, 23.889], [8.726, 5.636, 21.934], [2.226, 5.635, 23.519], [8.792, 9.221, 19.516], [2.123, 7.285, 19.948], [7.813, 7.758, 15.669], [2.226, 9.135, 23.518], [2.725, 6.058, 16.246], [8.769, 0.389, 23.881], [8.767, 7.386, 23.892], [7.475, 9.135, 23.515], [9.86, 8.538, 14.467], [10.143, 0.387, 22.414], [6.327, 3.885, 23.94], [3.477, 5.636, 21.932], [7.477, 2.138, 23.511], [3.517, 7.386, 23.887], [4.893, 0.387, 22.416], [6.33, 0.388, 23.94], [1.077, 3.885, 23.946], [3.196, 5.527, 19.82], [7.475, 5.635, 23.517], [9.294, 5.027, 17.975], [3.518, 2.288, 19.724], [1.08, 0.388, 23.94], [1.077, 7.389, 23.95], [6.327, 7.387, 23.943], [0.315, 3.244, 15.84], [4.811, 0.426, 20.283], [10.103, 0.369, 20.258], [4.889, 3.886, 22.415], [8.729, 9.133, 21.932], [4.66, 7.502, 20.238], [4.628, 3.939, 20.321], [0.755, 2.138, 22.127], [4.89, 7.384, 22.416], [0.824, 10.254, 13.587], [5.689, 7.301, 18.384], [6.217, 7.084, 16.472], [3.114, 8.171, 16.177], [4.326, 2.152, 15.68], [7.447, 0.837, 13.09], [9.509, 2.393, 13.035], [9.236, 5.93, 15.567], [7.053, 9.52, 15.138], [3.644, 8.336, 13.862], [7.591, 0.325, 20.151], [7.005, 1.609, 15.571], [8.961, 7.554, 17.399], [2.595, 4.854, 13.106], [7.328, 2.167, 18.461], [8.725, 3.081, 16.583], [0.143, 3.13, 13.149], [1.934, 1.791, 16.902], [1.397, 6.471, 14.556], [2.618, 3.889, 15.938], [10.175, 9.857, 14.304], [0.155, 4.483, 13.178], [1.548, 2.974, 16.279], [3.086, 8.888, 17.313]]}, "structure_after_r2SCAN": {"cell_angstrom": [10.5, 10.5, 29.0], "elements": "Si Si O O Si O O Si O Si Si Si O O O O Si Si O O O O Si O O O O O Si O Si O O O O O Si O Si O Si O O O O O O O O O Si O Si Si Si Si O Si O O O O O Si Si O O O O O O Si O Hf O Hf O O O O O O O O O Hf O Hf Hf O O O O O O Hf Hf O Hf Hf O O O O O O Hf Hf O Hf Hf Hf O O Hf O Hf O O Hf O Hf O O Hf Hf O Hf O O O O O O Hf O O O O Hf O Hf O O La O O O O La O O O La O La B O O O B O B B", "tags": "01100001000110100010110101011010010101101011100000010111000111101101010122212111112121121221121211112112222111212221222222221211222111221122111111111111111111111111", "positions_angstrom": [[4.136, 7.156, 6.249], [6.552, 7.172, 12.488], [8.831, 5.078, 10.63], [8.192, 3.64, 8.567], [0.783, 10.255, 5.901], [3.46, 0.611, 8.933], [5.888, 6.121, 8.468], [5.685, 4.199, 12.504], [10.328, 5.417, 7.846], [1.398, 2.364, 6.395], [1.23, 7.497, 5.82], [7.999, 2.45, 12.535], [7.337, 7.22, 11.036], [1.045, 3.868, 5.971], [2.818, 4.337, 10.735], [9.166, 0.664, 8.766], [3.33, 0.616, 7.326], [4.938, 7.411, 8.864], [4.548, 3.576, 13.449], [4.761, 0.127, 6.786], [1.383, 2.594, 13.116], [7.698, 7.028, 13.651], [5.347, 4.935, 7.446], [2.68, 0.628, 11.719], [4.253, 4.158, 8.355], [5.638, 5.799, 12.482], [7.31, 9.97, 7.002], [1.428, 6.649, 9.737], [8.843, 6.72, 10.699], [4.71, 5.647, 6.13], [8.793, 3.592, 10.043], [0.608, 2.029, 7.776], [0.932, 1.259, 5.266], [0.957, 0.5, 9.878], [3.703, 7.352, 7.808], [4.161, 6.973, 10.209], [5.804, 9.42, 7.07], [3.12, 0.829, 14.25], [9.846, 6.586, 16.956], [8.168, 1.87, 6.621], [10.48, 1.518, 9.152], [9.794, 10.191, 6.497], [1.928, 9.848, 17.812], [5.554, 8.383, 12.713], [2.603, 9.006, 10.154], [0.265, 6.257, 5.377], [1.03, 7.616, 7.45], [5.348, 8.243, 6.002], [2.071, 10.156, 6.919], [5.714, 8.797, 8.574], [7.937, 3.423, 6.994], [10.243, 2.853, 10.03], [8.584, 0.428, 7.244], [2.476, 0.097, 10.18], [4.145, 4.2, 9.98], [2.588, 7.439, 10.549], [6.418, 3.913, 6.817], [10.377, 4.962, 6.284], [2.784, 7.264, 5.392], [5.431, 3.834, 10.858], [7.131, 3.724, 13.047], [2.483, 7.244, 12.119], [10.015, 2.637, 18.155], [0.256, 6.779, 8.615], [1.938, 1.03, 13.17], [9.896, 7.151, 11.811], [2.973, 2.084, 6.696], [9.385, 7.323, 9.272], [0.846, 8.879, 5.05], [7.916, 2.55, 10.932], [8.918, 4.305, 6.039], [7.639, 0.649, 14.719], [3.478, 0.966, 23.829], [10.097, 7.963, 22.366], [5.964, 2.714, 22.066], [8.721, 6.241, 19.773], [5.961, 6.213, 22.073], [0.925, 6.595, 17.15], [9.292, 0.503, 14.826], [9.507, 4.444, 20.305], [6.913, 6.679, 19.311], [9.572, 7.994, 20.136], [0.712, 9.712, 22.074], [6.842, 9.603, 18.533], [0.71, 6.214, 22.079], [10.12, 6.704, 13.719], [2.227, 1.107, 19.691], [2.184, 2.714, 23.458], [3.06, 9.521, 19.821], [8.726, 4.462, 23.834], [8.687, 2.719, 21.87], [4.198, 9.49, 17.976], [4.572, 2.295, 17.969], [3.44, 2.721, 21.874], [9.682, 10.364, 17.997], [10.097, 4.464, 22.363], [8.808, 2.597, 19.767], [3.93, 6.533, 17.942], [0.746, 1.043, 18.286], [6.122, 1.072, 18.758], [5.962, 9.713, 22.07], [3.871, 6.458, 14.624], [2.223, 4.364, 19.31], [3.438, 9.712, 21.877], [3.475, 4.463, 23.832], [8.684, 6.212, 21.878], [2.183, 6.212, 23.462], [8.708, 9.799, 19.565], [2.098, 7.846, 19.878], [7.757, 7.98, 15.511], [2.183, 9.712, 23.461], [2.708, 6.429, 16.233], [8.726, 0.966, 23.824], [8.724, 7.963, 23.836], [7.432, 9.712, 23.458], [9.762, 8.726, 14.323], [10.1, 0.964, 22.357], [6.285, 4.462, 23.884], [3.435, 6.212, 21.876], [7.434, 2.714, 23.454], [3.474, 7.962, 23.831], [4.85, 0.964, 22.36], [6.287, 0.965, 23.884], [1.035, 4.462, 23.89], [3.143, 6.063, 19.775], [7.432, 6.212, 23.461], [9.175, 5.466, 17.924], [3.465, 2.833, 19.679], [1.037, 0.964, 23.884], [1.034, 7.965, 23.894], [6.284, 7.964, 23.886], [0.264, 3.559, 15.69], [4.782, 0.985, 20.212], [10.058, 0.942, 20.209], [4.846, 4.463, 22.358], [8.686, 9.71, 21.876], [4.633, 8.068, 20.178], [4.574, 4.491, 20.261], [0.712, 2.715, 22.07], [4.847, 7.961, 22.36], [0.756, 10.442, 13.522], [5.677, 7.837, 18.34], [6.219, 7.382, 16.473], [3.016, 8.533, 16.117], [4.203, 2.383, 15.671], [7.399, 1.086, 13.139], [9.505, 2.616, 13.076], [9.218, 6.128, 15.474], [6.964, 9.738, 15.051], [3.604, 8.604, 13.777], [7.546, 0.948, 20.122], [7.01, 1.813, 15.658], [8.99, 7.948, 17.138], [2.632, 5.064, 13.152], [7.316, 2.781, 18.421], [8.659, 3.507, 16.486], [0.164, 3.329, 13.139], [1.891, 2.18, 16.813], [1.377, 6.75, 14.509], [2.566, 4.246, 15.833], [10.104, 10.042, 14.23], [0.201, 4.682, 13.111], [1.492, 3.34, 16.164], [3.018, 9.314, 17.223]]}, "run_times": ["melt and quench of 2 cells with the learned potential PET-MAD, 64 runs (164 atoms): 2,577 to 6,967 s each on 4 vCPUs (AMD EPYC, Intel Xeon).", "r²SCAN relaxation, 128 runs (164 atoms): 108 to 1,309 s each on 16 vCPUs (AMD EPYC, Intel Xeon).", "HSE06 single point, 4 runs (164 atoms): 462 to 639 s each on 16 vCPUs (AMD EPYC)."]}